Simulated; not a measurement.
{"formula": "LaNi3Cu", "space_group": "Imma", "property": "plasma frequency and Fermi velocity", "method": {"name": "r²SCAN", "program": "The DFT code and BoltzTraP2 26.3.1", "known_error": "In our tests on 28 metals, its plasma frequencies missed the measured ones by 13% in the median and were mostly too high, most of all in the magnets Fe and FeSn, at 1.7 and 2.6 times the measured."}, "notes": ["BoltzTraP2 interpolated the bands from 4508 irreducible k-points. The sums over the Fermi surface are at 300 K, without spin–orbit coupling. The plasma frequency is Drude's, unscreened. All electrons are taken to have one mean free path λ, which isn't calculated. Correlations that make electrons heavier are left out.", "These are the figures of the magnetic order that is given, and can change much with that order."], "caution": "The crystal's structure or ground state is in some doubt; see the notes after the results.", "values": {"plasma_frequency_eV": 2.74, "rms_fermi_velocity_1e5_m_per_s": 2.92, "resistivity_times_mean_free_path_1e-16_ohm_m2": 20.9, "lowest_plasma_frequency_eV": 2.24, "highest_plasma_frequency_eV": 3.3, "resistivity_times_mean_free_path_along_best_axis_1e-16_ohm_m2": 14.3, "resistivity_times_mean_free_path_along_worst_axis_1e-16_ohm_m2": 32.4, "spin_polarisation_of_current_percent": 14}, "structure": {"cell": {"a": 4.747, "b": 8.208, "c": 8.25}, "sites": [["La", "4e", 0, 0.25, 0.452], ["Ni", "4e", 0, 0.25, 0.8211], ["Ni", "8g", 0.25, 0.5128, 0.25], ["Cu", "4a", 0, 0, 0]], "relaxed_in": "r²SCAN", "starting_structure": "a calculated one from the Alexandria database"}, "ground_state": {"method": "r²SCAN", "program": "dft", "energy_above_hull_meV_per_atom": 65, "magnetic_order": "ferromagnetic", "kind_of_order_is_decided_in_this_method": false}, "notes_on_the_results": {"notes": ["The plasma frequency is 3.30 eV along a, 2.58 along c and 2.24 along b, with a root mean square of 2.74.", "The resistivity times λ is 14.3 × 10⁻¹⁶ Ω m² along a, 23.5 along c and 32.4 along b, with a harmonic mean of 20.9.", "The mean plasma frequency is 2.07 eV for the majority spin and 1.80 eV for the minority spin, which add in squares. In these sums the two spins have 0.19 and 0.35 states per eV and atom, with root-mean-square velocities of 3.68 and 2.40 × 10⁵ m/s. With one relaxation time, the current's spin polarisation is 14%, in favour of the majority spin.", "The remaining notes are on the crystal's structure and ground state.", "The magnetic order is undecided, since the lowest states are too close to rank with confidence. DFT often gives a metal weak moments that the real one lacks, so this one's may not be real."]}, "run_times": {"this_property": ["r²SCAN single point with band energies, 22 runs (10 atoms, 540 k-points, spin-polarised): from 26 s (bands at 206 k-points) to 88 s (bands at 366 k-points) on 16 vCPUs, summing to 16 min.", "BoltzTraP2, band interpolation and Boltzmann transport, 4 runs (10 atoms, 15 bands): from 7 s (89 irreducible k-points) to 21 s (1,462 irreducible k-points) on 4 vCPUs (AMD EPYC), summing to 45 s.", "BoltzTraP2, band interpolation and Boltzmann transport (10 atoms, 15 bands, 4,508 irreducible k-points): 67 s on 32 vCPUs (Intel Xeon).", "Together these used 4.8 vCPU-hours."]}}